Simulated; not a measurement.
{"formula": "Cu2CdSnSeS3", "space_group": "Cm", "property": "surface energy and band edges", "of": {"face": "(0 1 0)", "terminations": ["CuS, with CuS at 0.19 Å beneath it as cut", "CdSnSeS, with CuS at 1.90 Å beneath it as cut"]}, "method": {"name": "r²SCAN on a slab, with HSE06 for the band edges that are marked so", "program": "dft", "known_error": "In our tests on ten faces, ionisation energies were on average 0.4 eV off in HSE06 and 0.8 in r²SCAN, and up to 1.1 and 1.7 too low (MgO), and seven faces' affinities 0.3 and 0.4 eV off on average, and up to 0.9 and 1.2; the surface energy is untested."}, "notes": ["The band edges given are the crystal's own.", "The surface stress is rough: in our test on one face of a metal, it went from 0.8 to 1.9 N/m with the mesh and the thickness.", "The cut breaks 2.3 Cd–S (2.55 Å), 2.3 Cu–S (2.29 Å), 2.3 Cu–Se (2.46 Å) and 2.3 Sn–S (2.45 Å) bonds per nm², for the two new faces together.", "The slab's two sides differ, so its energy and stress are their means, and any pair of numbers is in the order of the terminations.", "The slab is bare and stoichiometric. A learned potential (PET-OMat) chose its cut and starting positions, from which r²SCAN relaxed it, with its middle held. A reconstruction may have been missed.", "The values leave out spin–orbit coupling.", "The remaining notes are on the crystal's structure and ground state.", "r²SCAN puts Cu's and Ag's filled d levels too high, so such a compound's gap is typically 0.6 to 1.1 eV too narrow, and can close."], "caution": "Some of these results are doubtful; see the notes after them.", "structure": {"cell": {"a": 7.983, "b": 7.986, "c": 6.79, "beta": 125.66}, "sites": [["Cu", "4b", 0, 0.2354, 0], ["Cd", "2a", 0.4931, 0, 0.4782], ["Sn", "2a", 0.9869, 0, 0.4844], ["Se", "2a", 0.3792, 0, 0.773], ["S", "2a", 0.8859, 0, 0.7622], ["S", "4b", 0.3524, 0.2596, 0.2079]], "relaxed_in": "r²SCAN", "starting_structure": "a calculated one from the Open Quantum Materials Database", "slab": {"atoms": 40, "thickness_A": 20.0, "surface_cell": {"a": 6.79, "b": 6.83, "gamma": 108.2}}}, "values": {"mean_surface_energy_J_per_m2": 0.5, "ionisation_energy_eV": [5.68, 5.26], "electron_affinity_eV": [5.45, 5.03], "ionisation_energy_hse06_eV": [6.18, 5.6], "electron_affinity_hse06_eV": [5.2, 4.62], "work_function_eV": [5.65, 5.23], "mean_tensile_surface_stress_averaged_over_directions_N_per_m": 0.5, "outer_atoms_move_out_from_slab_middle_A": [{"Cu": -0.54, "S": 0.13}, {"Cd": -0.43, "Sn": 0.31, "Se": 0.1, "S": 0.0}]}, "ground_state": {"method": "r²SCAN", "program": "dft", "energy_above_hull_meV_per_atom": 17, "magnetic_order": "none"}, "notes_on_the_results": {"notes": ["The slab has no gap, because its faces have states of their own or charge passes between them. Moments or a larger reconstruction could open a gap and lower the energy.", "HSE06 was run on a mesh that is coarse for a slab with no gap, so its band edges are less sure.", "Another cut of this face gives 0.53 J/m², as the mean of its two sides.", "Another cut of this face gives 0.58 J/m²."]}, "run_times": {"this_property": ["The learned potential PET-OMat, first guess at the structure, which DFT may not use (8 atoms): 10 s on 4 vCPUs (AMD EPYC).", "The learned potential PET-OMat, screening and relaxations of candidate slabs, 4 runs (at most 128 atoms): from 45 s (1 face) to 2.8 min (13 faces) on 16 vCPUs, summing to 5.6 min.", "r²SCAN single point, 26 runs: from 20 s (16 atoms, 108 k-points) to 5.6 min (80 atoms, 35 k-points, cell with vacuum) on 16 vCPUs (AMD EPYC), summing to 36 min.", "r²SCAN single point, 6 runs: from 20 s (8 atoms, 225 k-points) to 39 s (24 atoms, 9 k-points, cell with vacuum) on 4 vCPUs (AMD EPYC), summing to 3.2 min.", "r²SCAN single point, 3 runs (8 atoms): from 14 s (175 k-points) to 1.9 min (1,120 k-points) on 4 vCPUs, summing to 2.5 min.", "r²SCAN relaxation in a fixed cell, 14 runs (cell with vacuum): from 22 s (24 atoms, 16 k-points, 4 steps) to 6.9 min (80 atoms, 20 k-points, 6 steps) on 16 vCPUs (AMD EPYC), summing to 20 min.", "HSE06 single point with band energies, 2 runs (8 atoms, 80 k-points): 23 s (bands at 1 k-point) and 36 s (bands at 5 k-points) on 16 vCPUs (AMD EPYC).", "HSE06 single point (8 atoms, 80 k-points): 68 s on 16 vCPUs (AMD EPYC).", "r²SCAN single point with band energies, 2 runs (8 atoms, bands at 1 k-point): 13 s (80 k-points) and 16 s (5×5×5 k-mesh) on 4 vCPUs (AMD EPYC).", "r²SCAN single point with band energies (40 atoms, 25 k-points, bands at 20 k-points, cell with vacuum): 81 s on 16 vCPUs (AMD EPYC).", "HSE06 single point, 5 runs (cell with vacuum): from 67 s (24 atoms, 9 k-points) to 4.8 min (48 atoms, 6 k-points) on 16 vCPUs (AMD EPYC), summing to 9.4 min.", "Together these used 20 vCPU-hours.", "These runs were for 7 cuts of its faces together."]}}